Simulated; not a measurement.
{"film": "amorphous In–Mg–Zn oxide (In:Mg:Zn = 3:1:2)", "defect": "an oxygen vacancy", "series": "Oxygen vacancies in amorphous In–Mg–Zn oxide (In:Mg:Zn = 3:1:2), from site to site", "method": "Plane-wave PAW DFT in our DFT code, at the one k-point (¼, ¼, ¼) and at the film's own fixed lattice. r²SCAN found the structures, with the middle of a smooth cutoff at 330 eV in the searches and then at 540 eV. HSE06, DD-PBE0 and HISS are single points at those structures, at 510 eV. DD-PBE0 has 1/ε∞ = 0.265 of exact exchange, by the film's calculated ε∞, and HISS is a double range-separated hybrid. An even number of electrons was relaxed without spin, and then tested for a lower magnetic state in r²SCAN, but in the hybrids only at saddles with a narrow gap. \"HSE06, relaxed\" is no single point, but has each structure converged again in HSE06. At each charge DFT relaxed starting structures about the site, and for a full shell that stayed there a learned potential proposed more. The lowest form at the site was taken, which needn't be the lowest in the cell. Where hops were searched, it then settled, step by step, into any lower minimum that it reaches with its electrons kept, either over less than 0.2 eV or, if that minimum is no hop away, by a way no higher than its lowest hop. Values are for the settled form unless they say otherwise. A vacancy lies at that O site of the perfect film which is left over when all O are matched to those by the least movement, so it can move while trapped electrons stay on some of the same metals. An ionised one often settles at another site, and its main level then includes that move. Annealing, which wasn't done, would let an ionised one find lower sites and the glass close up further about it, and so raise its levels. Where no other start held two electrons, some moved metals or an O by 1 to 3 Å to make room for them, and how fast such a form arises is unknown. A formation energy has the Fermi level at the conduction edge, counts O from ½O₂ and H from ½H₂ at rest, and has Kumagai and Oba's correction for a charge's images. A level (q/q′) is the Fermi level at which those charges tie. Levels are counted from the same method's conduction edge in the perfect cell, with its atoms at rest, so a negative one is in the gap and a positive one in the band. That edge is at Γ, from a 2×2×2 mesh. Electrons that spread over more than a quarter of the atoms are the band's, and give no value. Atoms' shares and charges, lengths and harmonic wavenumbers are r²SCAN's. A free energy adds the ideal gas and three modes for each atom that comes or goes, and no other change in the film's vibrations or edges. To see whether the glass itself had relaxed, each full shell's form was undone, with any missing O put back in the best of up to 25 holes. A form one hop away wasn't, and may include such a gain. It's the end of one of the lowest few hops, and others may end lower. A metal counts as bonded to O and to H within 2.65 and 2.45 Å for In, 2.65 and 2.45 Å for Mg and 2.5 and 2.25 Å for Zn. A bond to O is broken or made if it passes that by 0.15 Å on both sides. Coordinates are in Å from the O, the vacant site, the H or the middle of two H.", "film's_making": "The film is modelled by 6 cubic and periodic cells of 162 atoms, with no surface and no hydrogen of their own. They're fully oxidised (In at +3, Mg at +2, Zn at +2), so no cation dopes them, and they have no carriers. A learned potential cooled each from a melt, at 30 K/ps from 1,900 to 700 K, at no pressure. Its cations began mixed at random, and cells so small can't show whether they would separate. 1 more of this film's cells was dropped for beginning to crystallise. r²SCAN relaxed the cells to zero pressure, though a cube keeps a shear stress, mostly of 1 to 2 GPa, and aged them: it put a vacancy (neutral, and +2) or a proton at each O, or a hydride beside each metal atom, relaxed, undid that and relaxed again, and kept forms that were over 0.04 eV lower with no O–O or metal–metal bond. A wider search can still find lower ones. A sputtered or ALD film isn't made so, and its structure may differ.", "known_errors": "A random sample of defects was repeated, across some tens of amorphous oxides of In or Sn with various other cations. At the same structures, 34 r²SCAN levels differed in VASP by 0.03 eV, and 70 formation energies by 0.05 (root mean squares; 2 and 4% of the gap). From each method's conduction edge, 136 levels lay on average 0.53 eV higher in r²SCAN than in the RPA with G₀W₀'s edge, and 0.38 higher in HSE06 (20 and 14% of G₀W₀'s gap). DD-PBE0's and HISS's differed from the RPA's by 2 and 4% of it (root mean squares), though their gaps are 19 and 23% wider. None of those was a one-electron level, or that of a hydroxyl's own search. The following tests are of the same methods in amorphous In–Ga–Zn oxides, and not in this film. At 34 sites r²SCAN's search was repeated with twice the effort and another seed. Of their 60 forms, 49 kept their energy within 0.05 eV. Seven came out lower, by up to 0.4 eV (about 30% of r²SCAN's gap), and four higher, by up to 0.75. Forms in five compositions were relaxed again in cells eight times as large, in r²SCAN at the lower cutoff and with no new search. Some bare vacancies then gave their electrons to the band, and fell by 0.4 to 1.5 eV (30% of r²SCAN's gap or more), so the small cell can hold forms that a film wouldn't. They were all three neutral ones whose filled level lay within 0.3 eV of the conduction edge, three of 13 from there to 0.7, and seven of nine at +1 within 0.6, but none of 13 deeper forms. With electrons kept at the defect, 39 levels moved by 0.05 eV (root mean square; 4% of that gap), and 81 formation energies by 0.06, but 20 others, in which more than five atoms move over 0.5 Å, by 0.18 (15%). Where the ionised vacancy barely stays at its site, how far it settles depends on the search. ", "lab_check": "Nothing that this method gives for defects in this film has been checked against measurements. Against six measured amorphous oxides with Sn or Mg, HSE06's gaps were on average 31% too narrow, and HISS's and DD-PBE0's 12 and 15% off (root mean squares). What follows is of the same method in oxides of In, Ga and Zn alone. We found no measured thermodynamic level or formation energy of this defect in an amorphous film, so those and their trends with composition are unchecked. In crystalline ZnO, each method makes the vacancy deep, with no stable +1 charge, as is observed. Its filled level's depth there was 32% (1.0 eV) less than its absorption peak's energy in HSE06, which misses our bar of 0.8 eV, and 9 to 11% less in DD-PBE0 and HISS. With no bar set, 53 neutral vacancies' filled levels in amorphous InGaZnO₄ were compared with the mean optical depths of states in two sorts of transistor, which were put down to vacancies only by comparison with DFT. On average HSE06's were 17 and 31% too shallow, DD-PBE0's 36 and 13% too deep, and HISS's within 15%. HSE06's gap of amorphous InGaZnO₄ is 21% under measured ones, and DD-PBE0's and HISS's are 8 to 9% over.", "cell": {"atoms": "In36 Mg12 Zn24 O90", "side_Å": 12.73, "film's_density_g/cm³": 5.93}, "site": "cell 3, site 73 (In3Zn), an O that was chosen at random, apart from its cell's others", "that_O_in_the_perfect_film": {"its_metals_(and_how_many_O_each_has)": "Zn at 1.93 Å (4 O), In at 2.18 Å (6 O), In at 2.29 Å (6 O), In at 2.30 Å (6 O)", "Bader_charge_e": -1.29, "electron's_potential_energy_over_the_mean_at_O_eV": -0.39, "atoms_within_3.5_Å_xyz": "O 0.00 0.00 0.00; Zn -1.34 0.69 1.21; In -0.63 0.64 -1.99; In 0.00 -2.24 -0.50; In 2.20 0.50 -0.43; O 2.09 -1.69 -0.68; O -0.49 -1.59 -2.43; O 1.47 1.10 -2.34; O -0.44 2.69 -1.25; O -2.86 -0.71 0.94; Zn 0.50 2.97 0.80; O 0.71 -2.55 1.65; O -1.46 2.69 1.14; O 2.27 2.62 -0.09"}, "cell's_gap_eV": {"r²SCAN": 1.0, "HSE06": 2.03, "DD-PBE0": 2.86, "HISS": 2.89, "HSE06, relaxed": 2.09}, "calculated_static_permittivity_in_the_correction": 13.3, "charges": [{"charge": "+2", "starting_structures": "24, of which 5 went to another place or bonding", "film's_change": {"furthest_move": "O by 0.85 Å", "move_over_0.5_Å": "3 O and 2 Zn", "bonds_broken": "1 Zn–O", "bonds_made": "2 Mg–O and 1 Zn–O"}, "atoms_within_3.5_Å_xyz": "In -0.64 0.73 -2.16; Zn -1.84 0.95 1.23; In 0.08 -2.49 -0.59; In 2.49 0.59 -0.50; O 2.05 -1.54 -0.62; O -0.38 -1.38 -2.28; O -0.40 2.58 -1.21; O -2.68 -0.69 0.80; O 1.50 1.03 -2.32; O 0.70 -2.47 1.59; O -1.34 2.73 1.25; Zn 0.63 3.08 0.96", "formation_energy_eV": {"r²SCAN": 4.24, "HSE06": 4.33, "DD-PBE0": 5.08, "HISS": 5.38, "HSE06, relaxed": 4.38}, "of_which_the_images'_correction_in_r²SCAN_eV": 0.46, "a_lower_form_one_hop_away": {"hop": "the vacancy moves", "barrier_in_r²SCAN_eV": 0.45, "formation_energy_eV": {"r²SCAN": 1.78, "HSE06": 1.85, "DD-PBE0": 2.59, "HISS": 2.82}, "notes": ["This site's list of hops leaves it out, as its search keeps only one for each place and each highest saddle.", "As an exception, this one was undone too, in r²SCAN at the lower cutoff, which showed no gain of the film's own of over 0.05 eV.", "At the end, relaxing in HSE06 led to another structure, with a move of 0.5 Å, so that has no value."]}}, {"charge": "+1", "starting_structures": "3", "trapped_electrons": {"of_the_highest_filled_level": "Zn with 3 O has 17% (and gains 0.26 e), In with 5 O has 8% (and gains 0.17 e), In with 5 O has 6% (and gains 0.13 e)", "closest_of_those_metals": "Zn–In at 3.35 Å, against 3.28 in the perfect film"}, "film's_change": {"furthest_move": "O by 0.84 Å", "move_over_0.5_Å": "2 O and 1 Zn", "bonds_broken": "1 Zn–O", "bonds_made": "1 Mg–O and 1 Zn–O"}, "trapped_electrons'_Kohn–Sham_level_eV": {"r²SCAN": -0.36, "HSE06": -0.73, "DD-PBE0": -1.44, "HISS": -1.1, "HSE06, relaxed": -0.77}, "formation_energy_eV": {"r²SCAN": 4.17, "HSE06": 4.09, "DD-PBE0": 4.5, "HISS": 4.88, "HSE06, relaxed": 4.13}, "of_which_the_images'_correction_in_r²SCAN_eV": 0.14}, {"charge": "0", "starting_structures": "38", "trapped_electrons": {"of_the_highest_filled_level": "Zn with 3 O has 19% (and gains 0.48 e), In with 5 O has 12% (and gains 0.44 e)", "closest_of_those_metals": "Zn–In at 2.95 Å, against 3.28 in the perfect film"}, "film's_change": {"furthest_move": "In by 0.20 Å"}, "atoms_within_3.5_Å_xyz": "Zn -1.34 0.67 1.08; In -0.66 0.59 -1.79; In 2.32 0.56 -0.44; In 0.00 -2.43 -0.55; O 2.02 -1.61 -0.65; O -0.51 -1.61 -2.38; O 1.46 1.09 -2.29; O -0.43 2.73 -1.23; O 0.66 -2.54 1.62; Zn 0.48 2.95 0.80; O -2.88 -0.73 0.92; O -1.50 2.68 1.12; O 2.29 2.63 -0.06", "trapped_electrons'_Kohn–Sham_level_eV": {"r²SCAN": -0.38, "HSE06": -0.82, "DD-PBE0": -1.54, "HISS": -1.2, "HSE06, relaxed": -0.86}, "formation_energy_eV": {"r²SCAN": 4.11, "HSE06": 3.86, "DD-PBE0": 3.92, "HISS": 4.34, "HSE06, relaxed": 3.86}, "a_lower_form_one_hop_away": {"hop": "the vacancy moves", "barrier_in_r²SCAN_eV": 1.8, "formation_energy_eV": {"r²SCAN": 3.98, "HSE06": 3.76, "DD-PBE0": 3.81, "HISS": 4.31, "HSE06, relaxed": 3.7}}}], "level_(+2/0)_from_the_conduction_edge_eV": {"r²SCAN": -0.06, "HSE06": -0.23, "DD-PBE0": -0.58, "HISS": -0.52, "HSE06, relaxed": -0.26}, "that_level_with_the_lower_forms_one_hop_away_eV": {"r²SCAN": 1.1, "HSE06": 0.95, "DD-PBE0": 0.61, "HISS": 0.74}, "stable_charge_at_the_conduction_edge,_before_any_hop": {"r²SCAN": "0", "HSE06": "0", "DD-PBE0": "0", "HISS": "0", "HSE06, relaxed": "0"}, "those_methods_agree_on_it": true, "levels_with_every_charge_at_the_chosen_site_eV": {"(+2/+1)": {"r²SCAN": -0.07, "HSE06": -0.23, "DD-PBE0": -0.58, "HISS": -0.51, "HSE06, relaxed": -0.25}, "(+1/0)": {"r²SCAN": -0.06, "HSE06": -0.23, "DD-PBE0": -0.58, "HISS": -0.54, "HSE06, relaxed": -0.26}}, "correlation_energy_U_there,_the_second_electron's_level_less_the_first's_eV": {"r²SCAN": 0.0, "HSE06": 0.0, "DD-PBE0": -0.01, "HISS": -0.03, "HSE06, relaxed": -0.01}, "repeats": [{"method": "Exact exchange with RPA correlation in our DFT code, on r²SCAN's orbitals, with a screening cutoff of 200 eV and at the same k-point and structures. The program warns of so coarse a mesh, but in one InGaZnO₄ cell a 2×2×2 one moved a level and two barriers by under 0.01 eV (about 1% of a barrier). The gap and the edge are G₀W₀'s, on r²SCAN, with a 2×2×2 mesh and a screening cutoff of 100 eV, and the images' correction is r²SCAN's.", "cell's_gap_eV": 2.44, "level_(+2/0)_from_the_conduction_edge_eV": -0.56}], "notes": ["At charge +1, in r²SCAN, the highest filled level lies over the conduction edge or within 0.6 eV of it, so in a larger cell the band may take its electrons.", "In r²SCAN, HSE06, DD-PBE0 and HISS, the other charge is the stable one after that hop."], "note_on_the_runs": "A run of rough relaxations has up to four, with the time of all and the steps of the longest.", "run_times": ["rough r²SCAN relaxations of a search, in our DFT code, 37 runs (161 to 162 atoms): 68 to 1,322 s each on 4 vCPUs (AMD EPYC, Intel Xeon).", "relaxations with a learned potential, and not DFT, 2 runs (161 atoms): 4 to 5 s each on one shared H100.", "r²SCAN relaxation and single point, in our DFT code, 6 runs (161 to 162 atoms): 155 to 437 s each on 8 vCPUs (AMD EPYC, Intel Xeon).", "single points in HSE06, DD-PBE0, HISS, with the search for lower states, in our DFT code, 4 runs (161 to 162 atoms): 602 to 3,483 s each on 16 vCPUs (AMD EPYC, Intel Xeon).", "HSE06 relaxation and single point, in our DFT code, 4 runs (161 to 162 atoms): 355 to 1,185 s each on 16 vCPUs (AMD EPYC, Intel Xeon).", "the molecule O₂ in each method, in our DFT code (2 atoms): 48 s on one H200.", "r²SCAN force constants by finite differences, in our DFT code (162 atoms): 279 s on 8 vCPUs (Intel Xeon).", "single point with r²SCAN, then GW, in our DFT code (162 atoms): 37 s on one H100.", "single point with r²SCAN, then the RPA, in our DFT code, 2 runs (161 atoms): 87 to 88 s each on one H100.", "r²SCAN saddle search and single point, in our DFT code (161 atoms): 404 s on 8 vCPUs (Intel Xeon).", "single points in HSE06, DD-PBE0, HISS, with the search for lower states, in our DFT code (161 atoms): 44 s on one H100.", "HSE06 relaxation and single point, in our DFT code (161 atoms): 29 s on one H100.", "single points in r²SCAN, HSE06, DD-PBE0, HISS, with the search for lower states, in our DFT code (162 atoms): 4,771 s on 32 vCPUs (Intel Xeon).", "single points in HSE06, with the search for lower states, in our DFT code (162 atoms): 46 s on one H100."]}